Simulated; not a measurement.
{"formula": "TlBi2Cl7", "space_group": "P-1", "property": "electric field gradients and quadrupole couplings", "method": {"name": "r²SCAN+rVV10", "program": "dft", "known_error": "In our tests on 74 crystals, 83 quadrupole couplings of various elements lay typically 10% from the measured ones, and within 25% four times in five, though small ones can be far off."}, "notes": ["The gradients are for atoms at rest. Vzz is the tensor's principal value of largest size. A coupling is the size of eQVzz/h, for the isotope's tabulated quadrupole moment Q (Stone, IAEA, INDC(NDS)-0833, 2021, and for Bi arXiv:2503.19488). A site's number counts its element's sites in the structure's order. The gradients are calculated with harder PAW data than usual, which can change the gradients at elements other than Bi by about a tenth.", "Spin–orbit coupling is left out, which can move the gradients at and beside Tl and Bi. In our tests it moved some heavy elements' by next to nothing, and Bi's in Bi₂Se₃ by over half.", "The remaining notes are on the crystal's structure and ground state.", "Without spin–orbit coupling, the gap in r²SCAN+rVV10 of a compound of Pb, Bi or Po can be far wider than the real one, as it is in PbTe and Bi₂Te₃.", "With spin–orbit coupling a gap in r²SCAN+rVV10 is usually too narrow, so it needn't be nearer the real one than the gap without."], "caution": "Some of these results are doubtful; see the notes after them.", "structure": {"cell": {"a": 6.844, "b": 8.696, "c": 10.667, "alpha": 75.38, "beta": 72.25, "gamma": 73.34}, "sites": [["Tl", "2i", 0.0748, 0.165, 0.128], ["Bi", "2i", 0.318, 0.6292, 0.1637], ["Bi", "2i", 0.4215, 0.2538, 0.53], ["Cl", "2i", 0.0874, 0.2463, 0.8026], ["Cl", "2i", 0.1738, 0.3479, 0.3612], ["Cl", "2i", 0.2556, 0.4893, 0.9865], ["Cl", "2i", 0.2775, 0.8497, 0.326], ["Cl", "2i", 0.3027, 0.9467, 0.6231], ["Cl", "2i", 0.3595, 0.8708, 0.969], ["Cl", "2i", 0.3527, 0.5462, 0.6485]], "relaxed_in": "r²SCAN+rVV10", "starting_structure": "a calculated one from the Materials Project"}, "values": {"sites": {"Tl": {"Vzz_1e21_V_per_m2": 3.29, "asymmetry": 0.95}, "Bi1": {"Vzz_1e21_V_per_m2": -19.7, "asymmetry": 0.14, "Vzz_axis": "at 20° to its shortest bond (to Cl)", "isotope": "209Bi", "quadrupole_coupling_size_MHz": 201, "highest_NQR_line_MHz": 33.5}, "Bi2": {"Vzz_1e21_V_per_m2": 10.5, "asymmetry": 0.53, "Vzz_axis": "at 58° to its shortest bond (to Cl)", "isotope": "209Bi", "quadrupole_coupling_size_MHz": 107, "highest_NQR_line_MHz": 17.4}, "Cl1": {"Vzz_1e21_V_per_m2": 12.9, "asymmetry": 0.55, "isotope": "35Cl", "quadrupole_coupling_size_MHz": 25.4, "highest_NQR_line_MHz": 13.3}, "Cl2": {"Vzz_1e21_V_per_m2": 9.18, "asymmetry": 0.67, "isotope": "35Cl", "quadrupole_coupling_size_MHz": 18.1, "highest_NQR_line_MHz": 9.73}, "Cl3": {"Vzz_1e21_V_per_m2": 8.13, "asymmetry": 0.78, "isotope": "35Cl", "quadrupole_coupling_size_MHz": 16.1, "highest_NQR_line_MHz": 8.81}, "Cl4": {"Vzz_1e21_V_per_m2": -8.44, "asymmetry": 0.88, "isotope": "35Cl", "quadrupole_coupling_size_MHz": 16.7, "highest_NQR_line_MHz": 9.36}, "Cl5": {"Vzz_1e21_V_per_m2": 10.8, "asymmetry": 0.97, "isotope": "35Cl", "quadrupole_coupling_size_MHz": 21.4, "highest_NQR_line_MHz": 12.2}, "Cl6": {"Vzz_1e21_V_per_m2": 13.7, "asymmetry": 0.09, "isotope": "35Cl", "quadrupole_coupling_size_MHz": 27.0, "highest_NQR_line_MHz": 13.5}, "Cl7": {"Vzz_1e21_V_per_m2": 9.03, "asymmetry": 0.32, "isotope": "35Cl", "quadrupole_coupling_size_MHz": 17.8, "highest_NQR_line_MHz": 9.07}}}, "ground_state": {"method": "r²SCAN+rVV10", "program": "dft", "energy_above_hull_meV_per_atom": 0, "magnetic_order": "none"}, "notes_on_the_results": {"notes": ["By Löwdin's projections, Bi1's p orbital along the axis of Vzz holds 0.64 electrons, and the two across it 0.59 each on average; Bi2's p orbital along the axis of Vzz holds 0.59 electrons, and the two across it 0.61 each on average. These counts move charge from anions to cations, so they compare only between sites with like neighbours, and to about 0.03 electron. In our tests an imbalance of under 0.2 electron followed the gradient poorly.", "Where the asymmetry is near 1, Vzz's sign and axis say little."]}, "run_times": {"this_property": ["r²SCAN+rVV10 single point with electric field gradients (20 atoms, 72 k-points, 800 eV cutoff): 54 s on 16 vCPUs (AMD EPYC).", "r²SCAN+rVV10 single point (20 atoms, 72 k-points): 31 s on 16 vCPUs (AMD EPYC).", "Together these used 23 vCPU-minutes."]}}